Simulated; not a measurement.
{"formula": "Sr2Pd4In5", "space_group": "Fmmm", "property": "electric field gradients and quadrupole couplings", "method": {"name": "r²SCAN", "program": "our DFT code", "known_error": "In our tests on 74 crystals, 83 quadrupole couplings of various elements lay typically 10% from the measured ones, and within 25% four times in five, though small ones can be far off."}, "notes": ["The gradients are for atoms at rest. Vzz is the tensor's principal value of largest size. A coupling is the size of eQVzz/h, for the isotope's tabulated quadrupole moment Q (Stone, IAEA, INDC(NDS)-0833, 2021). A site's number counts its element's sites in the structure's order.", "Spin–orbit coupling is left out, which can move the gradients at and beside In. In our tests it moved some heavy elements' by next to nothing, and Bi's in Bi₂Se₃ by over half.", "The gradient at Pd is what is left of large parts that cancel. In our repeats of gradients over 0.3 × 10²¹ V/m² that passed our other checks, our DFT code's and VASP's sizes differed by over a quarter at 3 of 36 sites of Pd and 12 of 55 of Pt."], "caution": "Some of these results are doubtful; see the notes after them.", "values": {"sites": {"Sr": {"Vzz_1e21_V_per_m2": 5.5, "asymmetry": 0.49, "isotope": "87Sr", "quadrupole_coupling_size_MHz": 40.5, "highest_NQR_line_MHz": 6.62}, "Pd": {"Vzz_1e21_V_per_m2": -3.32, "asymmetry": 0.12, "isotope": "105Pd", "quadrupole_coupling_size_MHz": 53.0, "highest_NQR_line_MHz": 15.9}, "In1": {"Vzz_1e21_V_per_m2": -16.4, "asymmetry": 0.64, "Vzz_axis": "along c", "isotope": "115In", "quadrupole_coupling_size_MHz": 305, "highest_NQR_line_MHz": 49.2}, "In2": {"Vzz_1e21_V_per_m2": 6.68, "asymmetry": 0.88, "Vzz_axis": "at 87° to its shortest bond (to Pd)", "isotope": "115In", "quadrupole_coupling_size_MHz": 125, "highest_NQR_line_MHz": 19.4}, "In3": {"Vzz_1e21_V_per_m2": 11.6, "asymmetry": 0.92, "Vzz_axis": "along b", "isotope": "115In", "quadrupole_coupling_size_MHz": 217, "highest_NQR_line_MHz": 33.6}}}, "structure": {"cell": {"a": 6.018, "b": 10.297, "c": 16.767}, "sites": [["Sr", "8i", 0, 0, 0.3626], ["Pd", "16m", 0, 0.1527, 0.1301], ["In", "4a", 0, 0, 0], ["In", "8e", 0.25, 0.25, 0], ["In", "8f", 0.25, 0.25, 0.25]], "relaxed_in": "r²SCAN", "starting_structure": "a calculated one from the Alexandria database"}, "ground_state": {"method": "r²SCAN", "program": "our DFT code", "energy_above_hull_meV_per_atom": 100, "magnetic_order": "none"}, "notes_on_the_results": {"notes": ["By Löwdin's projections, In1's p orbital along the axis of Vzz holds 0.90 electrons, and the two across it 0.70 each on average; In2's p orbital along the axis of Vzz holds 0.72 electrons, and the two across it 0.72 each on average; In3's p orbital along the axis of Vzz holds 0.68 electrons, and the two across it 0.74 each on average. These counts move charge from anions to cations, so they compare only between sites with like neighbours, and to about 0.03 electron. In our tests such counts followed large changes of a gradient, but not always those of about 10%.", "At Sr and Pd, a coarser mesh of k-points may change the gradient by up to a quarter, or by 0.04 × 10²¹ V/m² where it is small.", "Where the asymmetry is near 1, Vzz's sign and axis say little.", "The remaining notes are on the crystal's structure and ground state.", "Another structure of this formula, one built by analogy in space group P2_1/m, lies 82 meV per atom below the crystal."]}, "run_times": {"this_property": ["Our DFT code, r²SCAN single point with electric field gradients, 2 runs (11 atoms): 12 s (375 k-points) and 33 s (768 k-points) on 16 vCPUs (Intel Xeon).", "Our DFT code, r²SCAN single point (11 atoms, 375 k-points): 17 s on 16 vCPUs (Intel Xeon).", "Together these used 17 vCPU-minutes."]}}